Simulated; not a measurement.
{"formula": "In2SiTe", "space_group": "I-42d", "property": "spin–orbit splittings at the band edges", "method": {"name": "r²SCAN with spin–orbit coupling", "program": "dft", "known_error": "In our tests on 11 semiconductors with no atom heavier than tellurium, r²SCAN's split-off energies were typically 5% under the measured ones (in Carrier and Wei, arXiv:cond-mat/0403409), while its gaps are usually too narrow, and its spin splittings have had only one test against measurement (Sakano et al., arXiv:1205.3005)."}, "notes": ["The bands, and so the gap, were made self-consistent with spin–orbit coupling, with no atom moved.", "The remaining notes are on the crystal's structure and ground state.", "Without spin–orbit coupling, a narrow gap in r²SCAN+rVV10 of a compound of Sb, Te, Hg or Tl can be too wide as well as too narrow.", "With spin–orbit coupling a gap in r²SCAN+rVV10 is usually too narrow, so it needn't be nearer the real one than the gap without."], "structure": {"cell": {"a": 6.312, "c": 12.643}, "sites": [["In", "8d", 0.2011, 0.25, 0.125], ["Si", "4a", 0, 0, 0], ["Te", "4b", 0, 0, 0.5]], "relaxed_in": "r²SCAN+rVV10", "starting_structure": "a calculated one from the Alexandria database"}, "values": {"r²SCAN_gap_without_the_coupling_eV": 0.86, "r²SCAN_gap_with_the_coupling_eV": 0.73, "valence_top_at": "Γ", "conduction_bottom_at": "Γ", "valence_split_off_energy_eV": 0.4, "valence_spin_splitting_meV": 0, "valence_spin_splitting_coefficient_α_eV_Å": 0.2, "conduction_spin_splitting_meV": 0, "conduction_spin_splitting_coefficient_α_eV_Å": 0.2}, "ground_state": {"method": "r²SCAN+rVV10", "program": "dft", "energy_above_hull_meV_per_atom": 81, "magnetic_order": "none"}, "notes_on_the_results": {"notes": ["Without the coupling, the valence edge at Γ has three levels within 113 meV. With it, the second pair of levels there lies 79 meV lower than the first, and the third 449 meV lower. That fits one threefold level which the crystal field has split, with a split-off energy of 398 meV, though the levels' orbitals weren't examined.", "Without the coupling, the conduction edge isn't a threefold level that lies clear of the other bands, so it gets no split-off energy.", "Spins at the valence edge: the band's two branches lie within 1 meV of each other. Near Γ they part by 2αk, with a linear coefficient α of 0.20 eV Å across [0 0 1] and next to nothing along it. The two branches carry next to no spin.", "Spins at the conduction edge: the band's two branches lie within 1 meV of each other. Near Γ they part by 2αk, with a linear coefficient α of 0.20 eV Å across [0 0 1] and next to nothing along it. The spins turn the opposite way to k as k goes round the point, in Dresselhaus's pattern. Their component along any one axis makes up at most 50% of their squared length, with each direction of k weighted by its splitting squared. By the same measure, Rashba's pattern makes up 0%."]}, "run_times": {"this_property": ["r²SCAN single point, 2 runs (8 atoms): 7 s (36 k-points) and 9 s (147 k-points) on 4 vCPUs (AMD EPYC).", "r²SCAN single point with band energies, 4 runs (8 atoms, 5×5×5 k-mesh): from 7 s (bands at 11 k-points) to 19 s (bands at 61 k-points) on 4 vCPUs (AMD EPYC), summing to 50 s.", "r²SCAN+SOC single point with band energies (8 atoms, 75 k-points, with a search for the band edges over many further k-points): 27 s on 16 vCPUs (AMD EPYC).", "Together these used 12 vCPU-minutes."]}}